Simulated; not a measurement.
{"series": "Guests making the same hops into vacancies of amorphous Ta₇₅Si₂₅, in which only the guest changes", "guest": "Sn", "host": "amorphous Ta₇₅Si₂₅", "what": "One Sn atom on a site of Ta, hopping into a vacancy of that site's element beside it. A real glass needn't diffuse by vacancies, which can close up, above all when it's warm.", "method": "Plane-wave PAW DFT in our DFT code, in neutral cells at the host's own lattice, with a Gaussian smearing of 0.1 eV and no vibrational terms. r²SCAN relaxed the atoms to about 0.025 eV/Å, and ran climbing-image elastic bands to 0.06, at the one k-point (¼, ¼, ¼) and without the program's default test that a top has only one unstable direction. Its energies are single points with a search for lower electronic states, on a shifted 2×2×2 mesh, with a smooth cutoff centred on 510 eV, and are extrapolated to no smearing. PBEsol and RPBE have the same structures, scaled to the host's volume in that functional, with no relaxation or search of their own, so a very low barrier can come out negative. They start from r²SCAN's state, or for a foreign guest from V to Ni afresh, with a moment on it.", "search": "The learned potential PET-MAD-S 1.6 tried 24 random vacancies, each with up to three of its nearest like atoms. 19 stayed open at both ends of a hop with a barrier, and each took its easiest such hop. r²SCAN ran 12 of them for the host's own atom, and these are among those that it confirmed. So they aren't a fair sample of all its sites, and probably favour that atom over a guest. A guest starts from that atom's band. The potential also relaxed three bowed paths for it, and r²SCAN ran the lowest that went another way, if that was about as low. Other neighbours' hops, and the vacancy's way back round the guest, weren't tried.", "definitions": "The substitution energy is that of exchanging a host atom for the guest, with both elements as reservoirs. It and the binding count from any lower state to which the host relaxed once its atom was put back (host_settled_by_eV). A vacancy's formation energy is against its own element too. The binding is positive where the guest makes the vacancy cheaper to form. The barrier is the path's top over its start. The activation over the host's own atom is the guest's barrier, less that atom's on the same hop and less the binding. An element's reference is its crystal, relaxed in each functional: white (β) Sn; body-centred cubic Ta. A rate is (kT/h) exp(−barrier/kT), with that prefactor assumed, for a guest that is already at the start. It ignores the hop back, and so is no rate of diffusion. Neighbours lie within 0.45 Å of the sum of the two covalent radii. Charges and volumes are Bader's, and are null where the program warned of unstable basins at or beside the guest, and for Be, whose charges proved erratic. Moments are Hirshfeld's, and in a host that is otherwise no magnet a small one on the cell alone may be an artefact. atoms_near lists those within 3.6 Å of the guest, by their x, y and z from it in Å. band is at the one k-point, and gives each image's distance of the guest from its start in Å, and its energy in eV. Of the other bands, an unfinished one was usually stopped as too high, so its top is no saddle, and one to no well ends under 0.05 eV below its top. band's_warnings are the program's own codes. estimated_change_at_a_relaxed_volume_eV comes from the pressures and the bulk modulus, and isn't included in any value.", "lab_check": "This sort of host hasn't been checked. In metallic glasses, changes between guests in the main method's mean activation over the host's own atom missed those in measured activation energies of diffusion by 105% of their size.", "known_errors": "Sites differ, and one guest's barriers in one host scatter by a median 60% of their mean. A missed path leaves a barrier too high. Twice as many bowed paths from another seed moved 48 barriers by a mean of 0.000 eV (0.0% of their mean size). Going from the one k-point to the mesh moved 1309 barriers of voids and vacancies by a mean of 0.05 eV (5% of their mean size), and a 3×3×3 mesh then moved 16 voids' barriers by a mean of 0.02 eV (1% of their mean size). VASP's r²SCAN, on the same structures, differed from 23 barriers by a mean of 0.005 eV (0.5% of their mean size). The test of a top's order left 13 voids' barriers unchanged, 12 of them in metallic glasses. Three more, in trial cells of nitrides, gave no comparison, as the repeat found a lower start. No larger cell was tried.", "the_host": {"cells": "3 periodic cells with no surface, chosen from four or five for a low energy and no strong Bragg peak, though so small a cell can be partly ordered or demixed. Learned potentials quenched them from the melt (NEP89, under 1 GPa, at about 4 and 60 K/ps). The learned PET-MAD-S 1.6 annealed each briefly and kept whichever of 770 or more local disturbances, swaps of unlike atoms among them, lowered it, and r²SCAN relaxed it to about zero stress. Such a glass can still settle further, and a deposited film can be more porous, less pure or crystalline.", "atoms_in_a_cell": {"Si": 25, "Ta": 75}, "in_r²SCAN_without_spin": {"density_g_cm3": 13.92, "one_cell's_rough_bulk_modulus_GPa": 210, "states_at_the_Fermi_level_per_eV_and_atom": 0.59, "mean_Bader_charges_e": {"Si": -1.31, "Ta": 0.44}}}, "over_the_hops": {"on_Ta_sites": {"substitution_energy_eV": {"count": 4, "mean": {"r²SCAN": 1.16, "PBEsol": 1.06, "RPBE": 1.22}, "r²SCAN's_range": [0.25, 2.05], "r²SCAN's_standard_error": 0.42, "methods'_agreement_beyond_0.05_eV": {"on_each_member's_sign": {"agree": 4, "disagree": 0}, "on_each_pair's_order": {"agree": 6, "disagree": 0}}}, "binding_to_the_vacancy_eV": {"count": 2, "mean": {"r²SCAN": 0.28, "PBEsol": 0.27, "RPBE": 0.3}, "r²SCAN's_range": [0.08, 0.47], "r²SCAN's_standard_error": 0.19, "methods'_agreement_beyond_0.05_eV": {"on_each_member's_sign": {"agree": 2, "disagree": 0}, "on_each_pair's_order": {"agree": 1, "disagree": 0}}}, "barrier_eV": {"count": 2, "mean": {"r²SCAN": 0.48, "PBEsol": 0.39, "RPBE": 0.42}, "r²SCAN's_range": [0.25, 0.7], "r²SCAN's_standard_error": 0.22, "methods'_agreement_beyond_0.05_eV": {"on_each_member's_sign": {"agree": 2, "disagree": 0}, "on_each_pair's_order": {"agree": 1, "disagree": 0}}}, "activation_over_the_host's_own_atom_eV": {"count": 2, "mean": {"r²SCAN": -0.26, "PBEsol": -0.27, "RPBE": -0.31}, "r²SCAN's_range": [-0.66, 0.15], "r²SCAN's_standard_error": 0.41, "methods'_agreement_beyond_0.05_eV": {"on_each_member's_sign": {"agree": 1, "disagree": 0, "too_close_to_tell": 1}, "on_each_pair's_order": {"agree": 1, "disagree": 0}}}}}, "hops": [{"hop": 1, "cell": 1, "between_sites_of": "Ta", "doubts": ["Some of these results are doubtful; see the notes after them."], "barrier_eV": {"r²SCAN": 0.7, "PBEsol": 0.56, "RPBE": 0.62}, "end_over_start_eV": {"r²SCAN": 0.75, "PBEsol": 0.61, "RPBE": 0.67}, "substitution_energy_eV": {"r²SCAN": 0.25, "PBEsol": 0.21, "RPBE": 0.42}, "binding_to_the_vacancy_eV": {"r²SCAN": 0.47, "PBEsol": 0.46, "RPBE": 0.51}, "activation_over_the_host's_own_atom_eV": {"r²SCAN": 0.15, "PBEsol": 0.08, "RPBE": 0.03}, "barrier_of_the_host's_own_atom_eV": {"r²SCAN": 0.08, "PBEsol": 0.02, "RPBE": 0.08}, "vacancy's_formation_energy_with_no_guest_eV": {"r²SCAN": 2.82, "PBEsol": 2.83, "RPBE": 2.61}, "log10_of_the_hop's_rate_per_s": {"100 °C": {"r²SCAN": 3.4, "PBEsol": 5.3, "RPBE": 4.5, "spread": 1.9}, "400 °C": {"r²SCAN": 7.9, "PBEsol": 8.9, "RPBE": 8.5, "spread": 1.0}}, "in_r²SCAN": {"with_no_vacancy": {"distance_from_the_site_Å": 0.4, "neighbours": {"Si": {"count": 2, "shortest_Å": 2.82, "mean_Å": 2.84}, "Ta": {"count": 9, "shortest_Å": 2.75, "mean_Å": 2.93}}, "charge_e": -0.64, "volume_Å³": 20.7, "moment_μB": 0.0}, "at_the_start": {"neighbours": {"Si": {"count": 1, "shortest_Å": 2.81, "mean_Å": 2.81}, "Ta": {"count": 8, "shortest_Å": 2.85, "mean_Å": 2.99}}, "charge_e": -0.45, "volume_Å³": 22.5, "moment_μB": 0.0, "atoms_near": "Si -0.98 -1.60 -2.09; Ta 1.07 0.48 -2.60; Ta -1.77 -2.19 0.46; Ta -2.28 0.33 1.68; Ta 2.41 1.44 0.54; Ta 0.00 2.16 2.03; Ta 0.32 -1.34 2.64; Si -1.99 2.27 0.02; Ta 0.30 2.77 -1.28; Si 3.03 -0.83 -1.25; Ta -2.01 0.78 -2.73"}, "at_the_top": {"neighbours": {"Si": {"count": 2, "shortest_Å": 2.73, "mean_Å": 2.77}, "Ta": {"count": 8, "shortest_Å": 2.83, "mean_Å": 3.1}}, "charge_e": -0.23, "volume_Å³": 22.3, "moment_μB": 0.0, "atoms_near": "Si 2.45 0.33 -1.15; Si -1.98 -0.15 -1.99; Ta -0.57 0.07 2.78; Ta -2.65 -0.92 0.55; Ta 0.10 1.75 -2.42; Ta 1.35 2.64 0.52; Si 1.34 -1.67 2.14; Ta 2.66 0.36 1.53; Ta -0.71 -2.84 1.37; Ta 2.34 -2.29 -0.28; Ta -1.79 -2.81 -1.17"}, "moving_most_across_the_top": "the guest", "at_the_end": {"neighbours": {"Si": {"count": 2, "shortest_Å": 2.7, "mean_Å": 2.75}, "Ta": {"count": 8, "shortest_Å": 2.85, "mean_Å": 3.03}}, "charge_e": -0.28, "volume_Å³": 21.5, "moment_μB": 0.0}, "jump_Å": 1.9, "neighbours_left_behind": 4, "other_atoms_that_moved_over_1_Å": [], "band": [[0.0, 0.0], [0.1, 0.04], [0.4, 0.12], [0.8, 0.37], [1.3, 0.68], [1.6, 0.73], [1.9, 0.69]], "moved_with_spin": false, "rise_in_the_cell's_pressure_from_start_to_top_GPa": -0.41, "estimated_change_at_a_relaxed_volume_eV": {"barrier": -0.01}}, "notes_on_the_results": {"doubts": ["The end lies under 0.05 eV below the top, on the band or in the single points, so the guest may fall straight back."]}}, {"hop": 2, "cell": 1, "between_sites_of": "Ta", "no_barrier": "From both sites the guest relaxed to within 1 Å of one place, so it makes no hop between them.", "no_binding": "The guest's places with and without the vacancy are 2.5 Å apart, so the difference between two sites would count as binding.", "doubts": ["At the start, the guest lies over 1 Å from its place in the hop of the host's own atom."], "substitution_energy_eV": {"r²SCAN": 2.05, "PBEsol": 1.85, "RPBE": 1.98}, "barrier_of_the_host's_own_atom_eV": {"r²SCAN": 0.61, "PBEsol": 0.51, "RPBE": 0.55}, "vacancy's_formation_energy_with_no_guest_eV": {"r²SCAN": 3.33, "PBEsol": 3.31, "RPBE": 3.03}, "in_r²SCAN": {"with_no_vacancy": {"distance_from_the_site_Å": 0.2, "neighbours": {"Si": {"count": 3, "shortest_Å": 2.56, "mean_Å": 2.67}, "Ta": {"count": 10, "shortest_Å": 2.82, "mean_Å": 3.13}}, "charge_e": -0.21, "volume_Å³": 19.6, "moment_μB": 0.0}, "at_the_start": {"neighbours": {"Si": {"count": 2, "shortest_Å": 2.69, "mean_Å": 2.8}, "Ta": {"count": 9, "shortest_Å": 2.78, "mean_Å": 3.07}}, "charge_e": -0.27, "volume_Å³": 21.3, "moment_μB": 0.0, "atoms_near": "Si -2.04 -1.60 0.72; Ta 1.80 1.35 1.64; Si -1.78 1.99 -1.18; Ta -0.27 0.42 -2.97; Ta -0.88 2.60 1.28; Ta -1.15 -2.36 -1.50; Ta 0.97 2.44 -1.53; Si 1.66 -2.41 -0.91; Ta 2.71 0.08 -1.44; Ta 2.63 -1.19 1.16; Ta 0.27 -2.76 1.55; Ta -3.18 0.87 0.62"}}}, {"hop": 3, "cell": 2, "between_sites_of": "Ta", "no_barrier": "From both sites the guest relaxed to within 1 Å of one place, so it makes no hop between them.", "no_binding": "The guest's places with and without the vacancy are 2.6 Å apart, so the difference between two sites would count as binding.", "doubts": ["At the start, the guest lies over 1 Å from its place in the hop of the host's own atom."], "substitution_energy_eV": {"r²SCAN": 0.69, "PBEsol": 0.65, "RPBE": 0.85}, "barrier_of_the_host's_own_atom_eV": {"r²SCAN": 0.41, "PBEsol": 0.32, "RPBE": 0.41}, "vacancy's_formation_energy_with_no_guest_eV": {"r²SCAN": 3.22, "PBEsol": 3.25, "RPBE": 3.02}, "in_r²SCAN": {"with_no_vacancy": {"distance_from_the_site_Å": 0.2, "neighbours": {"Si": {"count": 1, "shortest_Å": 2.54, "mean_Å": 2.54}, "Ta": {"count": 9, "shortest_Å": 2.67, "mean_Å": 2.89}}, "charge_e": -0.7, "volume_Å³": 20.3, "moment_μB": 0.0}, "at_the_start": {"neighbours": {"Si": {"count": 1, "shortest_Å": 2.84, "mean_Å": 2.84}, "Ta": {"count": 9, "shortest_Å": 2.75, "mean_Å": 3.01}}, "charge_e": -0.45, "volume_Å³": 21.6, "moment_μB": 0.0, "atoms_near": "Ta -0.40 0.00 -2.72; Si -1.75 1.96 -1.09; Ta 1.84 1.51 1.60; Ta 2.29 -1.67 0.67; Ta -1.26 0.29 2.61; Ta -0.43 -2.46 1.60; Si 1.09 -0.77 2.70; Ta 2.83 0.37 -1.23; Ta 0.93 2.56 -1.50; Ta -1.79 -2.34 -1.20; Si -2.73 -1.28 1.14; Ta -0.89 2.94 1.15"}}}, {"hop": 4, "cell": 3, "between_sites_of": "Ta", "barrier_eV": {"r²SCAN": 0.25, "PBEsol": 0.22, "RPBE": 0.21}, "end_over_start_eV": {"r²SCAN": -0.59, "PBEsol": -0.53, "RPBE": -0.49}, "substitution_energy_eV": {"r²SCAN": 1.66, "PBEsol": 1.52, "RPBE": 1.64}, "binding_to_the_vacancy_eV": {"r²SCAN": 0.08, "PBEsol": 0.08, "RPBE": 0.09}, "activation_over_the_host's_own_atom_eV": {"r²SCAN": -0.66, "PBEsol": -0.62, "RPBE": -0.66}, "barrier_of_the_host's_own_atom_eV": {"r²SCAN": 0.83, "PBEsol": 0.76, "RPBE": 0.78}, "vacancy's_formation_energy_with_no_guest_eV": {"r²SCAN": 1.88, "PBEsol": 1.84, "RPBE": 1.73}, "log10_of_the_hop's_rate_per_s": {"100 °C": {"r²SCAN": 9.5, "PBEsol": 9.9, "RPBE": 10.1, "spread": 0.6}, "400 °C": {"r²SCAN": 11.3, "PBEsol": 11.5, "RPBE": 11.6, "spread": 0.3}}, "in_r²SCAN": {"with_no_vacancy": {"distance_from_the_site_Å": 0.2, "neighbours": {"Si": {"count": 4, "shortest_Å": 2.57, "mean_Å": 2.78}, "Ta": {"count": 9, "shortest_Å": 2.7, "mean_Å": 3.05}}, "charge_e": -0.27, "volume_Å³": 18.8, "moment_μB": 0.0}, "at_the_start": {"neighbours": {"Si": {"count": 3, "shortest_Å": 2.54, "mean_Å": 2.69}, "Ta": {"count": 7, "shortest_Å": 2.87, "mean_Å": 3.02}}, "charge_e": -0.13, "volume_Å³": 20.1, "moment_μB": 0.0, "atoms_near": "Si -0.19 -0.79 2.41; Si -0.32 -0.79 -2.49; Ta 1.18 2.57 0.50; Ta -2.58 -0.57 1.14; Si 2.87 0.37 0.10; Ta 2.05 -1.65 -1.39; Ta 1.81 1.16 -2.11; Si -0.47 2.57 -1.51; Ta -1.73 2.33 0.92; Ta -2.70 0.36 -1.49; Ta 1.96 -2.08 1.62; Ta 2.34 0.62 2.61"}, "at_the_top": {"neighbours": {"Si": {"count": 2, "shortest_Å": 2.52, "mean_Å": 2.52}, "Ta": {"count": 7, "shortest_Å": 2.79, "mean_Å": 3.1}}, "charge_e": -0.13, "volume_Å³": 20.9, "moment_μB": 0.0, "atoms_near": "Si -0.18 -0.09 -2.51; Si 0.02 0.06 2.52; Ta -2.46 0.20 1.30; Ta 2.25 -1.01 -1.33; Ta -2.49 1.06 -1.36; Ta 2.12 -1.40 1.75; Si 2.94 1.00 0.24; Ta 1.88 1.80 -1.97; Ta 0.48 -3.27 -0.14; Ta 1.25 3.12 0.63; Si -0.38 3.17 -1.35; Ta -1.62 3.00 1.05"}, "moving_most_across_the_top": "the guest", "at_the_end": {"neighbours": {"Si": {"count": 2, "shortest_Å": 2.64, "mean_Å": 2.71}, "Ta": {"count": 9, "shortest_Å": 2.74, "mean_Å": 3.05}}, "charge_e": -0.28, "volume_Å³": 21.2, "moment_μB": 0.0}, "jump_Å": 2.0, "neighbours_left_behind": 4, "other_atoms_that_moved_over_1_Å": [], "band": [[0.0, 0.0], [0.3, 0.11], [0.7, 0.23], [1.0, 0.15], [1.3, -0.11], [1.6, -0.42], [1.8, -0.58], [2.0, -0.64]], "moved_with_spin": false, "rise_in_the_cell's_pressure_from_start_to_top_GPa": 0.03, "estimated_change_at_a_relaxed_volume_eV": {"barrier": 0.0}}}], "run_times": ["r²SCAN relaxations and elastic bands in our DFT code, for a hop into a vacancy, 3 runs (99 atoms): 36 to 43 s each on one H200.", "searches for lower electronic states, and single points in r²SCAN, PBEsol and RPBE, in our DFT code, 6 runs (99 to 100 atoms): 44 to 132 s each on one H200.", "a search for paths on the learned potential PET-MAD-S 1.6, 4 runs (99 atoms): 411 to 603 s each on 4 vCPUs (AMD EPYC).", "r²SCAN relaxations and elastic bands in our DFT code, for a hop into a vacancy, 4 runs (99 atoms): 248 to 1,324 s each on 16 vCPUs (AMD EPYC, AMD EPYC 9755, Intel Xeon).", "searches for lower electronic states, and single points in r²SCAN, PBEsol and RPBE, in our DFT code, 8 runs (99 to 100 atoms): 1,187 to 6,190 s each on 16 vCPUs (AMD EPYC, AMD EPYC 9755, Intel Xeon).", "r²SCAN relaxations in our DFT code, of a guest on the host's site, 4 runs (100 atoms): 228 to 263 s each on 8 vCPUs (AMD EPYC).", "r²SCAN relaxations and elastic bands in our DFT code, for a hop into a vacancy (99 atoms): 42 s on one H100.", "r²SCAN relaxation of an element's crystal in our DFT code, 2 runs (1 to 2 atoms): 11 to 33 s each on 8 vCPUs (AMD EPYC).", "PBEsol relaxation of an element's crystal in our DFT code, 2 runs (1 to 2 atoms): 8 to 26 s each on 8 vCPUs (AMD EPYC).", "RPBE relaxation of an element's crystal in our DFT code, 2 runs (1 to 2 atoms): 9 to 28 s each on 8 vCPUs (AMD EPYC).", "searches for lower electronic states, and single points in r²SCAN, PBEsol and RPBE, in our DFT code (100 atoms): 52 s on one H100."]}